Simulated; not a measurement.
{"formula": "IrGaB", "space_group": "Cmcm", "property": "plasma frequency and Fermi velocity", "method": {"name": "r²SCAN", "program": "The DFT code and BoltzTraP2 26.3.1", "known_error": "In our tests on 28 metals, its plasma frequencies missed the measured ones by 13% in the median and were mostly too high, most of all in the magnets Fe and FeSn, at 1.7 and 2.6 times the measured."}, "notes": ["BoltzTraP2 interpolated the bands from 1209 irreducible k-points. The sums over the Fermi surface are at 300 K, without spin–orbit coupling. The plasma frequency is Drude's, unscreened. All electrons are taken to have one mean free path λ, which isn't calculated. Correlations that make electrons heavier are left out."], "values": {"plasma_frequency_eV": 4.05, "rms_fermi_velocity_1e5_m_per_s": 5.26, "resistivity_times_mean_free_path_1e-16_ohm_m2": 17.2, "lowest_plasma_frequency_eV": 3.01, "highest_plasma_frequency_eV": 5.35, "resistivity_times_mean_free_path_along_best_axis_1e-16_ohm_m2": 11.5, "resistivity_times_mean_free_path_along_worst_axis_1e-16_ohm_m2": 25.9}, "structure": {"cell": {"a": 2.864, "b": 18.3, "c": 2.879}, "sites": [["Ir", "4c", 0, 0.163, 0.25], ["Ga", "4c", 0, 0.4366, 0.25], ["B", "4c", 0, 0.7506, 0.25]], "relaxed_in": "r²SCAN", "starting_structure": "a calculated one from the Alexandria database"}, "ground_state": {"method": "r²SCAN", "program": "dft", "energy_above_hull_meV_per_atom": 85, "magnetic_order": "none"}, "notes_on_the_results": {"notes": ["The plasma frequency is 5.35 eV along c, 3.40 along a and 3.01 along b, with a root mean square of 4.05. On their own k-mesh, these sums have 0.28 states per eV and atom at the Fermi level.", "The resistivity times λ is 11.5 × 10⁻¹⁶ Ω m² along c, 20.7 along a and 25.9 along b, with a harmonic mean of 17.2."]}, "run_times": {"this_property": ["r²SCAN single point with band energies, 3 runs (6 atoms, 630 k-points): from 10 s (bands at 189 k-points) to 16 s (bands at 320 k-points) on 4 vCPUs (AMD EPYC), summing to 38 s.", "r²SCAN single point with band energies, 2 runs (6 atoms, 630 k-points): 8 s (bands at 495 k-points) and 8 s (bands at 1,209 k-points) on 16 vCPUs (AMD EPYC).", "BoltzTraP2, band interpolation and Boltzmann transport, 3 runs (6 atoms): from 7 s (6 bands, 495 irreducible k-points) to 14 s (6 bands, 1,209 irreducible k-points) on 4 vCPUs (AMD EPYC), summing to 29 s.", "Together these used 8.7 vCPU-minutes."]}}